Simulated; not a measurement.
{"formula": "Cu2CdGeS4", "space_group": "Pmn2_1", "property": "point defect", "of": {"defect": "Ce on Cd's site"}, "method": {"name": "r²SCAN supercell at one k-point, searched from several starting structures in PBEsol, corrected for its size, and set against HSE06's band edges", "program": "VASP 6.6.1, with our DFT code for the band edges and the permittivity, and pydefect 0.10.1 for the correction", "known_error": "Levels of a 4f shell weren't checked against measurement, but in r²SCAN Eu's lay 1.1 and 2.9 eV nearer the valence band, in two crystals, than an empirical model of spectra puts them; formation energies were 0.5 eV off for Schottky and Frenkel pairs, nearly all in halides, and a like calculation of neutral oxygen vacancies was 0.8 eV off."}, "notes": ["Charges from +2 to −4 were calculated, in a supercell of 64 atoms whose images lie 11.9 Å apart. There, at one mean-value k-point, away from Γ, VASP relaxed 28 defect structures with PBEsol, and then, with r²SCAN, the best at each charge that the defect held. A relaxation stops, often at its first step in the second functional, once it is predicted to gain under 4 meV more in the first or 8 meV in the second, and that gain is counted. One that runs out of steps may have up to 50 meV left. The size correction (after Kumagai and Oba) uses a static permittivity of 9.8 to 10.7 by axis.", "Only the nearest neighbours are listed, so longer bonds may be left out.", "The remaining notes are on the crystal's structure and ground state.", "r²SCAN puts Cu's and Ag's filled d levels too high, so such a compound's gap is typically 0.6 to 1.1 eV too narrow, and can close."], "caution": "Some of these results are doubtful; see the notes after them.", "structure": {"cell": {"a": 7.698, "b": 6.536, "c": 6.293}, "sites": [["Cu", "4b", 0.2494, 0.172, 0], ["Cd", "2a", 0, 0.3423, 0.498], ["Ge", "2a", 0, 0.6776, 0.9958], ["S", "2a", 0, 0.3451, 0.9027], ["S", "2a", 0, 0.7047, 0.3523], ["S", "4b", 0.2304, 0.8449, 0.863]], "relaxed_in": "r²SCAN", "starting_structure": "a measured one from the Crystallography Open Database"}, "values": {"stable_charges": null, "transition_levels": null, "formation_energy_with_fermi_level_at_valence_band_top_eV": null, "formation_energy_with_fermi_level_in_mid_gap_eV": null}, "ground_state": {"method": "r²SCAN", "program": "our DFT code", "energy_above_hull_meV_per_atom": 0, "magnetic_order": "none"}, "notes_on_the_results": {"notes": ["The band edges are HSE06's, by our DFT code, 1.7 eV apart. Aligned by the mean electrostatic potential, HSE06's valence-band top lies 0.69 eV below r²SCAN's, and its conduction-band bottom 0.16 eV above r²SCAN's, whose gap is 0.83 eV with the supercell's settings. Unless it is said below, a deep level stays put while those edges move, so its depth changes by that edge's shift.", "The defect's levels aren't settled, since at a charge of +2, +1, 0, −1, −2, −3 and −4 a run didn't finish or didn't settle.", "The study goes on without counting those runs of the defect, so none of the numbers below is settled. That leaves no calculated state at a charge of +2, +1 and −1, though one there may be stable. It may lie far lower, so any formation energy below may be far too high, and any charge beyond those that were calculated is a guess. The states that are counted give no level in the gap.", "At a charge of 0, it has 4 S at 2.54 to 2.85 Å and 1 Ge at 3.04 Å, where Cd had 4 S at 2.55 Å, and lies 0.7 Å off the site, and one S atom has moved 0.8 Å away from the defect's site.", "Formation energy, not settled: 2.75 eV with the Fermi level in mid-gap (2.75 eV at the valence-band top and 2.75 eV at the conduction-band bottom), under the conditions of growth that favour the defect most, with chemical potentials, counted from the elements at 0 K, of −5.09 eV for Ce and −0.85 eV for Cd, in equilibrium with elemental Ge, solid CdS from the Materials Project, solid Cu₅Ge₂S₇ (structure by analogy) and solid Ce₃CuGeS₇ from the Materials Project.", "At a charge of +2, +1, 0, −1, −2, −3 and −4 at least one starting structure didn't settle, or rearranged the whole cell, and is left out. Where Ce has a partly filled d or f shell, its levels are less sure, since r²SCAN misplaces such a shell. Spin–orbit coupling is left out, though it is strong in the f shell of Ce."]}, "run_times": {"this_property": ["Our DFT code, r²SCAN single point (16 atoms, 36 k-points): 9 s on 4 vCPUs (AMD EPYC).", "Our DFT code, HSE06 single point (16 atoms, 54 k-points): 75 s on 16 vCPUs (AMD EPYC).", "Our DFT code, r²SCAN single point with band energies (16 atoms, 64 k-points, bands at 4 k-points): 14 s on 4 vCPUs (AMD EPYC).", "Our DFT code, r²SCAN DFPT Γ-point phonons, permittivity and Born charges with their ground state (16 atoms, 72 k-points, 504-point k-mesh for the density and further k-points of its own for the field's response): 3.0 min on 16 vCPUs (AMD EPYC).", "pydefect, finite-size charge corrections, 11 runs: 2 to 3 s each on 4 vCPUs, summing to 25 s.", "Its runs, timed or not, include those on the perfect crystal, and any on an element, but not those behind its hull of competing phases."]}}